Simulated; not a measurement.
{"formula": "V4RuIr5", "space_group": "P4/mmm", "property": "plasma frequency and Fermi velocity", "method": {"name": "r²SCAN", "program": "The DFT code and BoltzTraP2 26.3.1", "known_error": "In our tests on 28 metals, its plasma frequencies missed the measured ones by 13% in the median and were mostly too high, most of all in the magnets Fe and FeSn, at 1.7 and 2.6 times the measured."}, "notes": ["BoltzTraP2 interpolated the bands from 2400 irreducible k-points. The sums over the Fermi surface are at 300 K, without spin–orbit coupling. The plasma frequency is Drude's, unscreened. All electrons are taken to have one mean free path λ, which isn't calculated. Correlations that make electrons heavier are left out."], "structure": {"cell": {"a": 2.714, "c": 18.577}, "sites": [["V", "2g", 0, 0, 0.2036], ["V", "2g", 0, 0, 0.4011], ["Ru", "1a", 0, 0, 0], ["Ir", "1d", 0.5, 0.5, 0.5], ["Ir", "2h", 0.5, 0.5, 0.1022], ["Ir", "2h", 0.5, 0.5, 0.3022]], "relaxed_in": "r²SCAN", "starting_structure": "a calculated one from the Alexandria database"}, "values": {"plasma_frequency_eV": 6.09, "rms_fermi_velocity_1e5_m_per_s": 4.44, "resistivity_times_mean_free_path_1e-16_ohm_m2": 6.39, "lowest_plasma_frequency_eV": 4.83, "highest_plasma_frequency_eV": 6.63, "resistivity_times_mean_free_path_along_best_axis_1e-16_ohm_m2": 5.17, "resistivity_times_mean_free_path_along_worst_axis_1e-16_ohm_m2": 12.1}, "ground_state": {"method": "r²SCAN", "program": "dft", "energy_above_hull_meV_per_atom": 92, "magnetic_order": "none"}, "notes_on_the_results": {"notes": ["The plasma frequency is 6.63 eV in the ab plane and 4.83 along c, with a root mean square of 6.09. On their own k-mesh, these sums have 0.98 states per eV and atom at the Fermi level.", "The resistivity times λ is 5.17 × 10⁻¹⁶ Ω m² in the ab plane and 12.1 along c, with a harmonic mean of 6.39."]}, "run_times": {"this_property": ["r²SCAN single point with band energies (10 atoms, 400 k-points, bands at 77 k-points): 21 s on 4 vCPUs (Intel Xeon).", "r²SCAN single point with band energies, 10 runs (10 atoms, 400 k-points): from 19 s (bands at 320 k-points) to 46 s (bands at 972 k-points) on 16 vCPUs (Intel Xeon), summing to 4.3 min.", "BoltzTraP2, band interpolation and Boltzmann transport, 5 runs (10 atoms, 19 bands): from 9 s (77 irreducible k-points) to 58 s (2,400 irreducible k-points) on 4 vCPUs (AMD EPYC), summing to 1.8 min.", "Together these used 78 vCPU-minutes."]}}